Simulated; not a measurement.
{"material": "amorphous Al₁O₀.₆N₀.₆ on Ge", "family": "amorphous insulators on silicon, germanium and other cubic channels", "design": {"channel": "Ge", "host": "Al", "guest": "Al", "share": 0.2, "nitrogen": 0.5}, "what": "one periodic stack of amorphous Al₁O₀.₆N₀.₆ and Ge(001), with two interfaces", "formula": "Al76Ge88N52O52", "method": "A stack is periodic, with two abrupt interfaces on Ge(001), and has no native oxide, interlayer, hydrogen or fixed charge. The insulator has just enough extra anions to take the electrons of the faces' cut bonds. The insulator was melted and quenched between the faces by the learned potential PET-MAD, with every mass set to 25 u, under restraints that keep the channel whole, its back bonds free of anions, the anions apart and the film unpolarised. Then r²SCAN relaxed it for up to about eight steps at one k-point, with the channel's inner planes held, and lined up the two sides by the potentials at their atoms. The insulator's edges are medians over 6 cells of the glass alone, which PET-MAD quenched and r²SCAN relaxed. They are from PBE0 with 1/ε∞ of exact exchange, in one snapshot of PET-MAD's zero-point and 300 K vibrations. The channel's edges are HSE06's at r²SCAN's lattice, with the valence edge raised as spin–orbit coupling raises r²SCAN's. The code is our DFT code, but for the channel's lattice and spin–orbit shift and the glass's ε∞, which are VASP's.", "check_against_measurements": {"summary": "This method failed its check, against internal photoemission from one group on 12 channels and photoemission from seven groups on silicon. Between channels, a change in the insulator's conduction edge over the channel's valence edge was 0.68 eV off (root mean square), where 0.5 was allowed and predicting no change gives 0.70. A change of insulator was 0.69 eV off for electrons, against 0.64, and 0.87 for holes, against 0.92. Without silica, both were about twice as far off as predicting no change. Against internal photoemission, the conduction edges of insulators other than silica lay 0.5 eV too low on silicon, on average, and 0.5 eV too high on germanium. Barriers for holes were 0.7 eV too high on average, and Al₂O₃'s and HfO₂'s on silicon 0.9 to 2.3 eV too high. Nine of the alloy channels weren't compared, SiGe among them. The channel's gap, which the barrier for electrons subtracts, is unchecked, as are the density, the permittivity and the bonds.", "properties": {}}, "caveats": ["The potential feels no long-range field, and it sets where the ions near the interface end up, and so the interface's dipole. Melting eight pairs again in r²SCAN moved their mean barriers by up to 0.7 eV, and the standard errors leave that out.", "A stack has a gap if r²SCAN gives it over 0.3 eV at its one k-point. The others are averaged in, and the mean is unsound if they are the majority.", "By our own rule, a cell is partly crystallised if its cations' strongest Bragg peak is over half a perfect crystal's. Glassy ones have 0.15 to 0.4 of it, and some lie between.", "The hybrid's gaps of these glasses can miss those of real films by about 2 eV either way. Silica's is 9.9 eV against a measured 8.9 (Afanas'ev and Stesmans, 2000)."], "against_photoemission": "This very pair wasn't compared. In the check's Al₂O₃ on Ge, the insulator's conduction edge over the channel's valence edge is 0.58 eV above one group's measured value, and the barrier for holes is 0.48 eV above what follows from that group's gap of the insulator. Nitrogen moves the valence edge, and this design may miss by another amount.", "this_stack": {"electron_barrier_ev": null, "hole_barrier_ev": null, "r2scan_gap_at_one_k_point_ev": 0.133}, "mean_of_all_stacks": {"electron_barrier_ev": null, "hole_barrier_ev": null, "percent_with_a_gap": 20.0}, "partly_crystallised": false, "strongest_bragg_peak_of_the_cations": 0.173, "mean_atom_of_the_channel_faces": {"bonds_to_insulator_anions": 1.812, "bonds_to_insulator_cations": 0.312, "bonds_along_the_face": 0.125, "share_with_under_four_bonds": 0.062}, "largest_force_left_ev_angstrom": 0.063, "quench_ps": 13.8, "structure_from_learned_potential": {"lattice_angstrom": [[11.361, 0.0, 0.0], [0.0, 11.361, 0.0], [0.0, 0.0, 33.526]], "sites_fractional": [["Ge", 0.0129, 0.9963, 0.4256], ["Ge", 0.3303, 0.2788, 0.42], ["Ge", 0.0037, 0.4959, 0.425], ["Ge", 0.2689, 0.7978, 0.4214], ["Ge", 0.4893, 0.982, 0.4053], ["Ge", 0.7964, 0.2903, 0.4328], ["Ge", 0.4537, 0.4649, 0.4264], ["Ge", 0.8354, 0.7649, 0.4283], ["Ge", 0.1451, 0.3701, 0.3872], ["Ge", 0.3952, 0.1396, 0.3702], ["Ge", 0.1263, 0.8847, 0.3765], ["Ge", 0.3778, 0.6332, 0.385], ["Ge", 0.6348, 0.3843, 0.389], ["Ge", 0.8893, 0.1393, 0.3862], ["Ge", 0.6558, 0.8618, 0.3853], ["Ge", 0.9011, 0.6263, 0.3763], ["Ge", 0.0108, 0.2559, 0.3412], ["Ge", 0.2542, 0.0083, 0.3366], ["Ge", 0.0095, 0.7573, 0.3352], ["Ge", 0.2525, 0.506, 0.3415], ["Ge", 0.5237, 0.2706, 0.3363], ["Ge", 0.7579, 0.0087, 0.3422], ["Ge", 0.5078, 0.7524, 0.3412], ["Ge", 0.7518, 0.5072, 0.3413], ["Ge", 0.125, 0.125, 0.2965], ["Ge", 0.375, 0.375, 0.2965], ["Ge", 0.125, 0.625, 0.2965], ["Ge", 0.375, 0.875, 0.2965], ["Ge", 0.625, 0.125, 0.2965], ["Ge", 0.875, 0.375, 0.2965], ["Ge", 0.625, 0.625, 0.2965], ["Ge", 0.875, 0.875, 0.2965], ["Ge", 0.0, 0.0, 0.2541], ["Ge", 0.25, 0.25, 0.2541], ["Ge", 0.0, 0.5, 0.2541], ["Ge", 0.25, 0.75, 0.2541], ["Ge", 0.5, 0.0, 0.2541], ["Ge", 0.75, 0.25, 0.2541], ["Ge", 0.5, 0.5, 0.2541], ["Ge", 0.75, 0.75, 0.2541], ["Ge", 0.125, 0.375, 0.2118], ["Ge", 0.375, 0.125, 0.2118], ["Ge", 0.125, 0.875, 0.2118], ["Ge", 0.375, 0.625, 0.2118], ["Ge", 0.625, 0.375, 0.2118], ["Ge", 0.875, 0.125, 0.2118], ["Ge", 0.625, 0.875, 0.2118], ["Ge", 0.875, 0.625, 0.2118], ["Ge", 0.0, 0.25, 0.1694], ["Ge", 0.25, 0.0, 0.1694], ["Ge", 0.0, 0.75, 0.1694], ["Ge", 0.25, 0.5, 0.1694], ["Ge", 0.5, 0.25, 0.1694], ["Ge", 0.75, 0.0, 0.1694], ["Ge", 0.5, 0.75, 0.1694], ["Ge", 0.75, 0.5, 0.1694], ["Ge", 0.125, 0.125, 0.1271], ["Ge", 0.375, 0.375, 0.1271], ["Ge", 0.125, 0.625, 0.1271], ["Ge", 0.375, 0.875, 0.1271], ["Ge", 0.625, 0.125, 0.1271], ["Ge", 0.875, 0.375, 0.1271], ["Ge", 0.625, 0.625, 0.1271], ["Ge", 0.875, 0.875, 0.1271], ["Ge", 0.0038, 0.0018, 0.0829], ["Ge", 0.2393, 0.2567, 0.082], ["Ge", 0.0009, 0.5045, 0.0817], ["Ge", 0.256, 0.7402, 0.0821], ["Ge", 0.5019, 0.0008, 0.0846], ["Ge", 0.7558, 0.2438, 0.0836], ["Ge", 0.5036, 0.499, 0.0845], ["Ge", 0.7554, 0.749, 0.0819], ["Ge", 0.1277, 0.3946, 0.0345], ["Ge", 0.3714, 0.1266, 0.0453], ["Ge", 0.1299, 0.8723, 0.0417], ["Ge", 0.3941, 0.6207, 0.037], ["Ge", 0.624, 0.3656, 0.0447], ["Ge", 0.8976, 0.1437, 0.0375], ["Ge", 0.6467, 0.8959, 0.0421], ["Ge", 0.875, 0.6211, 0.0353], ["Ge", 0.9686, 0.3063, 0.9866], ["Ge", 0.2832, 0.9762, 0.0018], ["Ge", 0.9806, 0.7816, 0.9944], ["Ge", 0.3101, 0.4638, 0.99], ["Ge", 0.4954, 0.2448, 0.0016], ["Ge", 0.7967, 0.0002, 0.9942], ["Ge", 0.5203, 0.7755, 0.9994], ["Ge", 0.7404, 0.4788, 0.9964], ["O", 0.7035, 0.2246, 0.6502], ["N", 0.2875, 0.3871, 0.7381], ["Al", 0.9531, 0.2408, 0.7439], ["N", 0.0245, 0.9381, 0.8155], ["Al", 0.5808, 0.1857, 0.7287], ["Al", 0.0478, 0.6677, 0.7096], ["Al", 0.4744, 0.2253, 0.6413], ["N", 0.7701, 0.6758, 0.4662], ["Al", 0.5829, 0.6122, 0.922], ["O", 0.8294, 0.9953, 0.676], ["O", 0.0243, 0.7727, 0.6698], ["Al", 0.5975, 0.3415, 0.5683], ["O", 0.0012, 0.8004, 0.5237], ["Al", 0.0168, 0.7521, 0.575], ["O", 0.1529, 0.892, 0.878], ["N", 0.0625, 0.5258, 0.679], ["Al", 0.4486, 0.1913, 0.8959], ["Al", 0.6033, 0.1226, 0.9483], ["Al", 0.0572, 0.5221, 0.8592], ["Al", 0.3334, 0.396, 0.7903], ["N", 0.3565, 0.9391, 0.4301], ["Al", 0.2993, 0.6325, 0.9068], ["N", 0.8766, 0.4198, 0.449], ["N", 0.9362, 0.7216, 0.7478], ["Al", 0.1858, 0.6385, 0.7927], ["Al", 0.6499, 0.9543, 0.5586], ["Al", 0.0063, 0.9454, 0.8718], ["N", 0.8441, 0.4148, 0.6307], ["O", 0.3001, 0.5106, 0.5796], ["N", 0.4915, 0.4237, 0.8157], ["N", 0.7427, 0.0405, 0.9406], ["Al", 0.3791, 0.143, 0.817], ["Al", 0.7843, 0.7044, 0.7248], ["Al", 0.9967, 0.2649, 0.8998], ["N", 0.9016, 0.8294, 0.8914], ["N", 0.5164, 0.8107, 0.6644], ["Al", 0.8675, 0.5531, 0.4857], ["Al", 0.8358, 0.1035, 0.8924], ["Al", 0.9912, 0.868, 0.7664], ["N", 0.3026, 0.5493, 0.6605], ["Al", 0.374, 0.8369, 0.497], ["Al", 0.6382, 0.7044, 0.6512], ["N", 0.8383, 0.4583, 0.8125], ["N", 0.6252, 0.0392, 0.7093], ["N", 0.2303, 0.7862, 0.4729], ["N", 0.6786, 0.8172, 0.7406], ["N", 0.2555, 0.7803, 0.8008], ["O", 0.2698, 0.5473, 0.9481], ["N", 0.4449, 0.5891, 0.883], ["O", 0.0749, 0.473, 0.5926], ["O", 0.876, 0.9765, 0.7582], ["Al", 0.5543, 0.2773, 0.8024], ["Al", 0.8139, 0.2565, 0.613], ["N", 0.6087, 0.6466, 0.5318], ["N", 0.5837, 0.7759, 0.9436], ["O", 0.6181, 0.5579, 0.6641], ["N", 0.4116, 0.8905, 0.9856], ["Al", 0.3803, 0.7041, 0.6599], ["N", 0.5137, 0.3675, 0.6169], ["O", 0.0747, 0.7601, 0.9468], ["O", 0.2889, 0.5344, 0.8121], ["O", 0.6624, 0.291, 0.7627], ["Al", 0.5069, 0.4361, 0.8736], ["Al", 0.6871, 0.0699, 0.6526], ["O", 0.5322, 0.0741, 0.6336], ["Al", 0.2615, 0.0751, 0.6514], ["Al", 0.2568, 0.7978, 0.7375], ["N", 0.3147, 0.0034, 0.8068], ["N", 0.0035, 0.0929, 0.8942], ["O", 0.1275, 0.055, 0.4562], ["N", 0.7891, 0.0201, 0.8431], ["Al", 0.1338, 0.0369, 0.7126], ["O", 0.1255, 0.9028, 0.7396], ["O", 0.9223, 0.5785, 0.8826], ["O", 0.7648, 0.5681, 0.7487], ["O", 0.1451, 0.6321, 0.8844], ["N", 0.8834, 0.3646, 0.7229], ["O", 0.2208, 0.3661, 0.5185], ["O", 0.4793, 0.2762, 0.5336], ["O", 0.7297, 0.8634, 0.5217], ["Al", 0.9666, 0.0732, 0.6619], ["O", 0.7481, 0.2057, 0.473], ["O", 0.6632, 0.721, 0.6001], ["Al", 0.4369, 0.5839, 0.8255], ["Al", 0.9307, 0.4313, 0.6773], ["Al", 0.3611, 0.0342, 0.7525], ["N", 0.2026, 0.9955, 0.9555], ["N", 0.6655, 0.4888, 0.8888], ["Al", 0.7607, 0.9598, 0.7238], ["Al", 0.4535, 0.8841, 0.933], ["N", 0.1601, 0.7253, 0.6055], ["Al", 0.1891, 0.9109, 0.8243], ["Al", 0.4031, 0.4919, 0.6205], ["O", 0.7829, 0.7342, 0.6721], ["Al", 0.5437, 0.8839, 0.7142], ["O", 0.6681, 0.4814, 0.5828], ["Al", 0.8878, 0.6129, 0.7892], ["Al", 0.2793, 0.0523, 0.4657], ["N", 0.4498, 0.1814, 0.7658], ["Al", 0.6204, 0.0089, 0.8469], ["N", 0.8266, 0.3767, 0.9634], ["Al", 0.227, 0.5081, 0.7084], ["O", 0.8655, 0.0386, 0.5333], ["Al", 0.7755, 0.414, 0.7603], ["N", 0.9074, 0.897, 0.4516], ["Al", 0.1745, 0.4685, 0.5515], ["O", 0.6289, 0.5469, 0.9673], ["Al", 0.6371, 0.77, 0.7928], ["Al", 0.9091, 0.321, 0.8318], ["N", 0.4333, 0.4823, 0.4799], ["Al", 0.1435, 0.1194, 0.9288], ["O", 0.3235, 0.2037, 0.6348], ["Al", 0.5223, 0.7281, 0.5722], ["Al", 0.1926, 0.8603, 0.9279], ["O", 0.5216, 0.8889, 0.5775], ["O", 0.317, 0.9462, 0.6274], ["O", 0.2859, 0.2712, 0.8197], ["Al", 0.4709, 0.624, 0.504], ["Al", 0.2737, 0.6701, 0.5696], ["O", 0.4959, 0.7017, 0.7989], ["Al", 0.6654, 0.4413, 0.6349], ["O", 0.4872, 0.0444, 0.9202], ["N", 0.8404, 0.2703, 0.8819], ["N", 0.0145, 0.6038, 0.4643], ["O", 0.2626, 0.1667, 0.895], ["Al", 0.882, 0.8981, 0.5072], ["O", 0.9467, 0.8811, 0.6003], ["Al", 0.7511, 0.1588, 0.5227], ["Al", 0.1618, 0.8467, 0.6466], ["Al", 0.919, 0.5011, 0.5894], ["N", 0.7332, 0.255, 0.5641], ["Al", 0.364, 0.3464, 0.5036], ["O", 0.7304, 0.9975, 0.6011], ["Al", 0.8829, 0.0223, 0.588], ["Al", 0.78, 0.5545, 0.8548], ["Al", 0.7417, 0.8671, 0.9301], ["O", 0.6602, 0.8816, 0.8817], ["O", 0.5619, 0.9053, 0.8118], ["N", 0.1142, 0.001, 0.6591], ["Al", 0.2385, 0.3015, 0.8693], ["N", 0.4056, 0.8808, 0.7426], ["N", 0.7672, 0.7052, 0.8226], ["N", 0.9291, 0.1467, 0.6165], ["O", 0.3917, 0.338, 0.887], ["N", 0.3569, 0.2027, 0.4696], ["O", 0.8553, 0.5249, 0.5374], ["N", 0.8499, 0.8574, 0.9755], ["O", 0.0433, 0.5938, 0.8111], ["O", 0.4333, 0.6568, 0.6105], ["O", 0.3727, 0.9993, 0.5069], ["Al", 0.7342, 0.3525, 0.9147], ["N", 0.3846, 0.7272, 0.5371], ["Al", 0.1491, 0.5679, 0.6328], ["O", 0.5077, 0.7669, 0.4733], ["N", 0.2787, 0.1045, 0.7114], ["Al", 0.0016, 0.7051, 0.9024], ["Al", 0.7909, 0.8438, 0.8531], ["Al", 0.9053, 0.0549, 0.805], ["O", 0.3289, 0.7895, 0.9161], ["Al", 0.1047, 0.7036, 0.4935], ["N", 0.3935, 0.3387, 0.975], ["O", 0.4878, 0.2555, 0.6934], ["O", 0.1539, 0.6186, 0.5347], ["N", 0.9339, 0.208, 0.7949], ["Al", 0.4089, 0.85, 0.798], ["Al", 0.735, 0.6147, 0.5666], ["O", 0.6101, 0.07, 0.5238], ["N", 0.0798, 0.3622, 0.8638], ["Al", 0.6557, 0.7489, 0.4941], ["Al", 0.4694, 0.9324, 0.6264], ["Al", 0.4692, 0.1297, 0.5116], ["O", 0.6027, 0.2522, 0.9175], ["N", 0.1882, 0.6441, 0.7377], ["N", 0.8961, 0.6595, 0.5962], ["Al", 0.8971, 0.7688, 0.6381], ["N", 0.0655, 0.2543, 0.9485], ["O", 0.0113, 0.1366, 0.7113], ["Al", 0.3518, 0.2505, 0.7211], ["O", 0.266, 0.7894, 0.682], ["N", 0.5232, 0.1539, 0.8446]]}, "structure_after_r2scan": {"lattice_angstrom": [[11.361, 0.0, 0.0], [0.0, 11.361, 0.0], [0.0, 0.0, 33.526]], "sites_fractional": [["Ge", 0.0035, 0.9805, 0.4292], ["Ge", 0.3232, 0.2664, 0.421], ["Ge", 0.9906, 0.488, 0.4245], ["Ge", 0.2592, 0.7879, 0.4242], ["Ge", 0.4795, 0.9663, 0.4047], ["Ge", 0.79, 0.2775, 0.4359], ["Ge", 0.4388, 0.4534, 0.4288], ["Ge", 0.8715, 0.724, 0.4406], ["Ge", 0.1398, 0.3633, 0.3887], ["Ge", 0.3906, 0.1313, 0.3708], ["Ge", 0.1192, 0.8778, 0.3772], ["Ge", 0.3713, 0.627, 0.3856], ["Ge", 0.6277, 0.3796, 0.3902], ["Ge", 0.8815, 0.1263, 0.3874], ["Ge", 0.652, 0.8485, 0.3885], ["Ge", 0.8889, 0.6219, 0.3766], ["Ge", 0.0042, 0.25, 0.3429], ["Ge", 0.2485, 0.0026, 0.3374], ["Ge", 0.003, 0.7507, 0.3357], ["Ge", 0.2481, 0.5004, 0.3418], ["Ge", 0.5187, 0.2653, 0.3371], ["Ge", 0.7481, 0.999, 0.343], ["Ge", 0.5025, 0.7514, 0.3428], ["Ge", 0.7445, 0.5004, 0.3418], ["Ge", 0.125, 0.125, 0.2965], ["Ge", 0.375, 0.375, 0.2965], ["Ge", 0.125, 0.625, 0.2965], ["Ge", 0.375, 0.875, 0.2965], ["Ge", 0.625, 0.125, 0.2965], ["Ge", 0.875, 0.375, 0.2965], ["Ge", 0.625, 0.625, 0.2965], ["Ge", 0.875, 0.875, 0.2965], ["Ge", 0.0, 0.0, 0.2541], ["Ge", 0.25, 0.25, 0.2541], ["Ge", 0.0, 0.5, 0.2541], ["Ge", 0.25, 0.75, 0.2541], ["Ge", 0.5, 0.0, 0.2541], ["Ge", 0.75, 0.25, 0.2541], ["Ge", 0.5, 0.5, 0.2541], ["Ge", 0.75, 0.75, 0.2541], ["Ge", 0.125, 0.375, 0.2118], ["Ge", 0.375, 0.125, 0.2118], ["Ge", 0.125, 0.875, 0.2118], ["Ge", 0.375, 0.625, 0.2118], ["Ge", 0.625, 0.375, 0.2118], ["Ge", 0.875, 0.125, 0.2118], ["Ge", 0.625, 0.875, 0.2118], ["Ge", 0.875, 0.625, 0.2118], ["Ge", 0.0, 0.25, 0.1694], ["Ge", 0.25, 0.0, 0.1694], ["Ge", 0.0, 0.75, 0.1694], ["Ge", 0.25, 0.5, 0.1694], ["Ge", 0.5, 0.25, 0.1694], ["Ge", 0.75, 0.0, 0.1694], ["Ge", 0.5, 0.75, 0.1694], ["Ge", 0.75, 0.5, 0.1694], ["Ge", 0.125, 0.125, 0.1271], ["Ge", 0.375, 0.375, 0.1271], ["Ge", 0.125, 0.625, 0.1271], ["Ge", 0.375, 0.875, 0.1271], ["Ge", 0.625, 0.125, 0.1271], ["Ge", 0.875, 0.375, 0.1271], ["Ge", 0.625, 0.625, 0.1271], ["Ge", 0.875, 0.875, 0.1271], ["Ge", 0.0021, 0.0022, 0.0837], ["Ge", 0.2367, 0.2565, 0.0828], ["Ge", 0.998, 0.5049, 0.0828], ["Ge", 0.2539, 0.7402, 0.0835], ["Ge", 0.4982, 0.0025, 0.0851], ["Ge", 0.7545, 0.2428, 0.0851], ["Ge", 0.5027, 0.4981, 0.0859], ["Ge", 0.7534, 0.7496, 0.083], ["Ge", 0.1157, 0.3851, 0.0364], ["Ge", 0.3559, 0.1165, 0.0452], ["Ge", 0.1196, 0.8649, 0.0437], ["Ge", 0.3876, 0.6172, 0.0396], ["Ge", 0.6175, 0.3597, 0.0471], ["Ge", 0.8868, 0.136, 0.0385], ["Ge", 0.6355, 0.8894, 0.0435], ["Ge", 0.8652, 0.6155, 0.0367], ["Ge", 0.9567, 0.2933, 0.9891], ["Ge", 0.2699, 0.9625, 0.0029], ["Ge", 0.9668, 0.7739, 0.9974], ["Ge", 0.2936, 0.4636, 0.9965], ["Ge", 0.4867, 0.2441, 0.0038], ["Ge", 0.7797, 0.9912, 0.9972], ["Ge", 0.5098, 0.7666, 0.0025], ["Ge", 0.7314, 0.4702, 0.999], ["O", 0.6808, 0.2019, 0.6548], ["N", 0.2607, 0.3663, 0.7414], ["Al", 0.9281, 0.2208, 0.747], ["N", 0.9964, 0.9177, 0.8188], ["Al", 0.5553, 0.1662, 0.7308], ["Al", 0.0223, 0.6468, 0.712], ["Al", 0.4475, 0.2058, 0.6439], ["N", 0.7591, 0.6581, 0.4712], ["Al", 0.5639, 0.5949, 0.925], ["O", 0.8032, 0.9738, 0.6793], ["O", 0.9978, 0.7508, 0.6722], ["Al", 0.5744, 0.3234, 0.5712], ["O", 0.9841, 0.7845, 0.528], ["Al", 0.992, 0.7327, 0.5786], ["O", 0.1254, 0.8709, 0.8806], ["N", 0.0388, 0.5042, 0.6818], ["Al", 0.412, 0.1658, 0.897], ["Al", 0.5839, 0.1092, 0.9485], ["Al", 0.0348, 0.5056, 0.8626], ["Al", 0.3081, 0.3768, 0.7931], ["N", 0.3456, 0.9286, 0.4303], ["Al", 0.2798, 0.6163, 0.9098], ["N", 0.8737, 0.4065, 0.4522], ["N", 0.9098, 0.701, 0.7505], ["Al", 0.1613, 0.6175, 0.7953], ["Al", 0.6278, 0.9381, 0.5603], ["Al", 0.9801, 0.9275, 0.8747], ["N", 0.8176, 0.3959, 0.6343], ["O", 0.2751, 0.4904, 0.583], ["N", 0.4662, 0.4028, 0.8199], ["N", 0.7229, 0.0271, 0.9435], ["Al", 0.3523, 0.1228, 0.8187], ["Al", 0.7572, 0.6834, 0.7275], ["Al", 0.9759, 0.248, 0.9028], ["N", 0.8731, 0.8137, 0.8959], ["N", 0.4894, 0.7916, 0.667], ["Al", 0.8489, 0.5315, 0.4897], ["Al", 0.8126, 0.0893, 0.8945], ["Al", 0.9637, 0.8479, 0.7691], ["N", 0.2788, 0.5301, 0.6635], ["Al", 0.3574, 0.8225, 0.5009], ["Al", 0.6111, 0.6848, 0.6539], ["N", 0.8144, 0.4409, 0.8158], ["N", 0.598, 0.0178, 0.7129], ["N", 0.2152, 0.7757, 0.4755], ["N", 0.6512, 0.7962, 0.7436], ["N", 0.2301, 0.7589, 0.8045], ["O", 0.2537, 0.5422, 0.9539], ["N", 0.4246, 0.5689, 0.887], ["O", 0.0512, 0.4528, 0.5948], ["O", 0.8464, 0.9553, 0.7618], ["Al", 0.5269, 0.2574, 0.8047], ["Al", 0.7886, 0.2365, 0.6171], ["N", 0.5902, 0.6321, 0.5339], ["N", 0.568, 0.7593, 0.9472], ["O", 0.5893, 0.5387, 0.6672], ["N", 0.3987, 0.8782, 0.988], ["Al", 0.3528, 0.6852, 0.6618], ["N", 0.4898, 0.3476, 0.6198], ["O", 0.0538, 0.746, 0.9495], ["O", 0.2636, 0.5135, 0.8161], ["O", 0.6363, 0.272, 0.7657], ["Al", 0.4862, 0.4141, 0.8775], ["Al", 0.6615, 0.0485, 0.6554], ["O", 0.5062, 0.0543, 0.6369], ["Al", 0.235, 0.0538, 0.654], ["Al", 0.2304, 0.7768, 0.7399], ["N", 0.2876, 0.9832, 0.8094], ["N", 0.9797, 0.0744, 0.8977], ["O", 0.117, 0.0426, 0.4588], ["N", 0.7638, 0.0042, 0.8463], ["Al", 0.1083, 0.0154, 0.7154], ["O", 0.0995, 0.8826, 0.7433], ["O", 0.9002, 0.5633, 0.886], ["O", 0.7368, 0.5486, 0.7522], ["O", 0.1237, 0.6131, 0.8889], ["N", 0.8604, 0.3468, 0.7268], ["O", 0.2026, 0.3474, 0.5206], ["O", 0.4599, 0.2609, 0.5359], ["O", 0.7117, 0.8488, 0.524], ["Al", 0.9406, 0.0518, 0.6653], ["O", 0.7394, 0.1975, 0.477], ["O", 0.638, 0.7011, 0.6033], ["Al", 0.4121, 0.5624, 0.8293], ["Al", 0.9057, 0.4105, 0.6804], ["Al", 0.3353, 0.0123, 0.7548], ["N", 0.1832, 0.9778, 0.9577], ["N", 0.6449, 0.473, 0.8923], ["Al", 0.7334, 0.9383, 0.7266], ["Al", 0.4379, 0.8657, 0.935], ["N", 0.1361, 0.7039, 0.6079], ["Al", 0.1619, 0.89, 0.8262], ["Al", 0.3793, 0.4723, 0.6234], ["O", 0.756, 0.7131, 0.6751], ["Al", 0.5166, 0.8632, 0.7169], ["O", 0.6436, 0.4643, 0.5852], ["Al", 0.8633, 0.5935, 0.7917], ["Al", 0.269, 0.0389, 0.4661], ["N", 0.4242, 0.1612, 0.7687], ["Al", 0.5943, 0.9909, 0.849], ["N", 0.8156, 0.3657, 0.9666], ["Al", 0.2016, 0.4875, 0.7111], ["O", 0.8459, 0.0242, 0.5371], ["Al", 0.7501, 0.395, 0.7634], ["N", 0.9044, 0.879, 0.4567], ["Al", 0.1525, 0.4482, 0.5537], ["O", 0.6141, 0.5315, 0.9706], ["Al", 0.6105, 0.749, 0.7956], ["Al", 0.8874, 0.3041, 0.8345], ["N", 0.4145, 0.4684, 0.4823], ["Al", 0.1197, 0.0992, 0.9307], ["O", 0.2961, 0.1838, 0.6384], ["Al", 0.5006, 0.7105, 0.5744], ["Al", 0.1728, 0.8431, 0.9297], ["O", 0.4996, 0.8718, 0.5797], ["O", 0.2917, 0.9256, 0.6299], ["O", 0.2621, 0.2525, 0.823], ["Al", 0.4529, 0.6108, 0.5059], ["Al", 0.2536, 0.6495, 0.5724], ["O", 0.4699, 0.6804, 0.8026], ["Al", 0.6397, 0.4245, 0.6373], ["O", 0.4635, 0.0314, 0.9238], ["N", 0.8208, 0.255, 0.8851], ["N", 0.9893, 0.6101, 0.4638], ["O", 0.241, 0.1465, 0.897], ["Al", 0.8653, 0.8849, 0.5111], ["O", 0.9207, 0.8615, 0.604], ["Al", 0.7326, 0.1448, 0.526], ["Al", 0.1351, 0.8257, 0.6491], ["Al", 0.8948, 0.4798, 0.5923], ["N", 0.7092, 0.2362, 0.5685], ["Al", 0.3456, 0.3307, 0.5053], ["O", 0.7058, 0.9783, 0.6038], ["Al", 0.859, 0.0041, 0.5914], ["Al", 0.7569, 0.5388, 0.8577], ["Al", 0.7269, 0.8529, 0.9328], ["O", 0.6351, 0.8692, 0.8856], ["O", 0.5359, 0.8847, 0.8151], ["N", 0.0884, 0.9796, 0.6623], ["Al", 0.2154, 0.2851, 0.8721], ["N", 0.3792, 0.859, 0.7458], ["N", 0.7415, 0.6878, 0.8263], ["N", 0.9051, 0.1277, 0.6205], ["O", 0.368, 0.3187, 0.8923], ["N", 0.3459, 0.189, 0.471], ["O", 0.8372, 0.4997, 0.5405], ["N", 0.8351, 0.8492, 0.9794], ["O", 0.0189, 0.5759, 0.8145], ["O", 0.4061, 0.64, 0.6125], ["O", 0.3566, 0.985, 0.5086], ["Al", 0.7183, 0.3397, 0.9181], ["N", 0.3637, 0.7084, 0.5397], ["Al", 0.1254, 0.5463, 0.6351], ["O", 0.4894, 0.7534, 0.4766], ["N", 0.2528, 0.0834, 0.7143], ["Al", 0.9794, 0.69, 0.9052], ["Al", 0.7643, 0.8274, 0.856], ["Al", 0.8788, 0.0357, 0.8075], ["O", 0.3105, 0.7746, 0.9185], ["Al", 0.0903, 0.6941, 0.4971], ["N", 0.3698, 0.3296, 0.9832], ["O", 0.4608, 0.2355, 0.6962], ["O", 0.1356, 0.5972, 0.5353], ["N", 0.9109, 0.1887, 0.7983], ["Al", 0.3821, 0.8283, 0.8009], ["Al", 0.7127, 0.5972, 0.5695], ["O", 0.5916, 0.0554, 0.5255], ["N", 0.0579, 0.3455, 0.8672], ["Al", 0.6401, 0.7334, 0.4958], ["Al", 0.4442, 0.9132, 0.6283], ["Al", 0.4521, 0.1161, 0.5127], ["O", 0.5881, 0.2424, 0.9216], ["N", 0.1624, 0.6235, 0.7407], ["N", 0.87, 0.6392, 0.5988], ["Al", 0.8697, 0.7484, 0.6408], ["N", 0.0497, 0.237, 0.9507], ["O", 0.9857, 0.115, 0.7149], ["Al", 0.325, 0.23, 0.7236], ["O", 0.2391, 0.769, 0.6848], ["N", 0.4954, 0.1342, 0.8477]]}, "definitions": "The barrier for holes is the channel's valence edge less the insulator's, and that for electrons is the insulator's conduction edge less the channel's. By our own rule, the glass's valence edge passes over one filled level for every 20 anions, which in oxides usually puts it 0.2 to 0.7 eV under the highest, and with nitrogen can put it further. Its conduction edge passes over up to as many empty levels that are spread over fewer than ten atoms.", "notes_on_the_results": {"why_null": "Most of this design's stacks have no gap, so charge can cross their interfaces and pin the line-up. The mean barriers are left null, as are those of each stack with no gap."}, "run_times": ["r²SCAN and HSE06 on the channel's crystal in our DFT code (8 atoms): 44 s on 16 vCPUs (Intel Xeon).", "melt, quench and vibrations of the glass with PET-MAD, 6 runs (132 atoms): 2,852 to 2,933 s each on 4 vCPUs (AMD EPYC).", "r²SCAN relaxation of the glass in our DFT code, 6 runs (132 atoms): 133 to 817 s each on 16 vCPUs (AMD EPYC, Intel Xeon).", "levels of the glass in our DFT code, once with HSE06 and twice with dielectric-dependent PBE0, 6 runs (132 atoms): 118 to 254 s each on 16 vCPUs (AMD EPYC, Intel Xeon).", "melt and quench of the insulator on the channel with PET-MAD, 10 runs (268 atoms): 638 to 1,777 s each on 16 vCPUs (AMD EPYC, Intel Xeon).", "r²SCAN relaxation of the stack in our DFT code, 10 runs (268 atoms): 282 to 607 s each on 16 vCPUs (AMD EPYC, Intel Xeon)."]}